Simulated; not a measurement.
{"formula": "V3CrB4", "space_group": "Pmm2", "property": "orbital make-up of the electronic states", "method": {"name": "r²SCAN, with Löwdin's projections of the states", "program": "our DFT code", "known_error": "In our tests on 61 crystals, our DFT code and VASP agreed within 0.05 eV on a centre and 1 point on a share nine times in ten, but another choice of orbitals often changes a share by 10 to 60% of itself, and typically moves a centre by 0.1 eV, or by 0.3 for an early metal's d and 0.7 for a metal's p."}, "notes": ["Our DFT code projects the states on free atoms' orbitals, made orthogonal by Löwdin's method, and our own script averages over energy, so counts and shares are approximate.", "A shell's centre is the mean energy of the middle 80% of its filled states, over all its element's atoms, and its marks are the means around their 10% and 90% points. Its count includes its share of the bonds, so a formally empty shell has one too.", "Energies are from the Fermi level, and states are counted down to −17 eV. A shell may have gaps between its marks, so its centre is a mean and needn't be a level. Weight in a distant band can pull a mark far out, and the centre too.", "Densities of states are of both spins, and are converged to about 5%, except beside narrow peaks and in dips. Those at the Fermi level are averaged over about 0.1 eV, so beside a steep edge they take in its tail.", "The rest of the states lies in shells that aren't named, such as most elements' outer s, or in no orbital, as between the atoms. Most metals' empty p shells aren't projected on, so their neighbours' counts and shares take in part of that weight.", "The remaining notes are on the crystal's structure and ground state.", "r²SCAN puts the magnetic metals Cr, Fe and Co too low in energy beside many of their compounds, so one that has been made can seem unstable, most of all where that element is among its competing phases."], "structure": {"cell": {"a": 2.944, "b": 3.004, "c": 7.933}, "sites": [["V", "1a", 0, 0, 0], ["V", "1b", 0, 0.5, 0.4959], ["V", "1c", 0.5, 0, 0.7035], ["Cr", "1d", 0.5, 0.5, 0.2025], ["B", "1a", 0, 0, 0.2852], ["B", "1b", 0, 0.5, 0.7884], ["B", "1c", 0.5, 0, 0.4109], ["B", "1d", 0.5, 0.5, 0.9154]], "relaxed_in": "r²SCAN", "starting_structure": "a guess, made by putting other elements into another crystal's structure, and relaxing or resizing it with learned potentials"}, "values": {"filled_shells": {"V 3d": {"electrons_per_atom": 3.9, "centre_eV": -2.72, "lower_mark_eV": -6.2, "upper_mark_eV": -0.8}, "Cr 3d": {"electrons_per_atom": 5.2, "centre_eV": -2.76, "lower_mark_eV": -6.1, "upper_mark_eV": -0.7}, "B 2p": {"electrons_per_atom": 2.6, "centre_eV": -4.86, "lower_mark_eV": -9.3, "upper_mark_eV": -2.5}}, "states_at_the_fermi_level_per_eV_per_atom": 0.38, "mean_states_per_eV_per_atom_in_ranges_from_the_fermi_level": {"−1.5 to 0 eV": 0.35, "−0.3 to 0 eV": 0.38, "0 to 0.3 eV": 0.4, "0 to 1.5 eV": 0.68}, "shares_at_the_fermi_level_percent": {"V 3d": 62, "Cr 3d": 28, "B 2p": 8, "the rest": 2}, "states_at_the_fermi_level_per_eV_per_atom_of_its_element": {"V 3d": 0.63, "Cr 3d": 0.84, "B 2p": 0.063}}, "ground_state": {"method": "r²SCAN", "program": "our DFT code", "energy_above_hull_meV_per_atom": 1, "magnetic_order": "none"}, "notes_on_the_results": {"notes": ["Within 1.5 eV of the Fermi level the density of states, per eV and atom and averaged over about 0.1 eV, is highest (0.95) at +1.05 eV. Within 1.5 eV of the Fermi level it is lowest (0.20) at −0.50 eV."]}, "run_times": {"this_property": ["Our DFT code, r²SCAN single point with density of states (8 atoms, 720 k-points, 4,356-point k-mesh for the density of states): 23 s on 16 vCPUs (AMD EPYC)."]}}